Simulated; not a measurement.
{"title": "Dissociative adsorption, on bare W(110): EtSH dissociates at a bond to H", "sort": "dissociative adsorption", "process": "Steps of this sort occur in an inhibitor's adsorption for area-selective deposition. These molecules and this surface are one of many combinations that were calculated for comparison, and need not be a working process.", "equation": "EtSH → SEt* + H*", "notation": "A star marks what is bound to the surface.", "surface": "bare W(110)", "molecules": ["EtSH, ethanethiol"], "series": [{"series": "on several surfaces: EtSH dissociates at a bond to H", "what_changes": "the surface", "here": "bare W(110)"}, {"series": "on bare W(110): HY dissociates at a bond to H", "what_changes": "the molecule HY", "here": "EtSH"}], "method": {"slab": "The slab was cut from the bulk crystal, with 4 atomic layers. The lowest 2 are held at the bulk's places. The cell has r²SCAN+rVV10's own lattice constants. For this record DFT relaxed all but the 32 held atoms of the slab's 64 (W₆₄), in a periodic cell of 10.95 by 10.95 Å at 109° (1.13 nm²) that is 25 Å high.", "dft": "Plane-wave PAW DFT in our DFT code, with a cutoff of 510 eV (around which the plane waves fade out), a 3×3 mesh of k-points centred on Γ, Gaussian smearing of 0.2 eV and a dipole correction. Each gas is one molecule in a box, at the same cutoff. Structures were converged on r²SCAN+rVV10's own forces, to 0.03 eV/Å unless a doubt says otherwise, by our optimiser, in which a learned potential only chooses the next point. Each energy is then a single point with a search for lower electronic states, magnetic ones included. The values in rev-vdW-DF2 and RPBE are such single points on r²SCAN+rVV10's structures, and not those methods' own minima or saddles. RPBE has no dispersion term, so can put a state that dispersion binds, as it does a large adsorbed molecule, far too high.", "search": "Paths were searched with the potential PET-MAD (PET-MAD-S 1.6, learned from r²SCAN without spin), with D3(BJ) added. From 3 choices of reacting atoms it relaxed 224 poses with the bonds half made, tried to climb from 32 of them to saddles, and drove the bonds from 20 other starts, and found 22 paths, repeats included. The choices were of these sorts: over one W atom; with the molecule's H brought to a W atom bonded to ten W, and its S to a W atom bonded to ten W. A second learned potential made 177 further searches for saddles and relaxed 200 poses of the adsorbed gas. 10 of the lowest paths were then tried in DFT. The record gives one that runs downhill from the gas if there is one, and otherwise the lowest, preferring those without side reactions. Each saddle has a negative curvature in DFT, and was followed down on both sides. A lower path, or another reaction altogether, may exist. Any barrier between the gas and the path's start wasn't searched for in DFT.", "zero_point_terms": "They are harmonic, from the vibrations of 11 atoms at and around the reacting bonds, with all the others held. Each is for r²SCAN+rVV10's own states, and needn't suit a method whose value is between others.", "warnings": "The optimiser's points go through the program's interface for dynamics, which can warn of a trajectory's energy whenever the search jumps to an unrelated structure. A real change of electronic state at a given structure shows against its single point, and is then listed as a doubt."}, "known_errors": ["This sort of step missed our check against measurements. Against 10 barriers from the gas to the dissociation of H₂, CH₄ and NH₃ on elemental metals, derived from experiments, r²SCAN+rVV10 was off by 0.34 eV on average (55% of their mean size), and too low in 9. Of 24 differences over 0.3 eV between those cases, r²SCAN+rVV10 had the right sign in 24, and was off by 0.26 eV (35%) on average. Most of the references are for a rigid face, where ours relaxes. That of H₂ on Ru is on the way in from the gas, where ours is a later saddle. No precursor was checked.", "In 97 random steps of this kind, searched with one potential, a second search with twice the tries found a path more than 0.1 eV lower, or one with no barrier, in 16, where barriers averaged 0.9 eV. Three slower ones hadn't ended, and neither search can find a mechanism that wasn't among its routes.", "On our structures, mostly of non-metals, VASP's single points repeated 133 of r²SCAN+rVV10's barriers to 0.008 eV on average (1% of their mean size), and 159 reaction energies to 0.012 eV (1%). A finer k-mesh moved such values by under 0.01 eV on average (under 1%), and by 0.17 eV at most.", "Energies are electronic ones, extrapolated to no smearing, with no zero-point, thermal or entropy terms and no spin–orbit coupling. They hold for this slab and coverage, and the slab's size wasn't varied for this case."], "reacting_bonds": {"site_and_mechanism": "with the molecule's H brought to a W atom bonded to ten W, and its S to a W atom bonded to ten W", "bonds_to_break": ["H73–S67"], "pairs_that_the_search_drew_together": ["H73–W52", "S67–W64"]}, "outcome": "One saddle was found on the path.", "values": [{"quantity": "barrier", "definition": "The energy of the saddle less that of the adsorbed complex. The path itself starts 0.07 eV above the latter, and no barrier between those two was calculated.", "eV": {"r²SCAN+rVV10": 0.19, "rev-vdW-DF2": 0.22, "RPBE": 0.25}, "agreement": "The slab's 2 methods with dispersion span 0.03 eV, or 16% of r²SCAN+rVV10's value.", "zero_point_term_to_add_eV": {"r²SCAN+rVV10": -0.05}}, {"quantity": "saddle's energy from the gas", "definition": "The energy of the saddle less that of the reactants apart. It's negative where the saddle lies below the gas's level.", "eV": {"r²SCAN+rVV10": -1.82, "rev-vdW-DF2": -1.53, "RPBE": -0.64}, "agreement": "The slab's 2 methods with dispersion agree on the sign, and span 0.29 eV, or 16% of r²SCAN+rVV10's value. RPBE, without dispersion, has the same sign as r²SCAN+rVV10.", "zero_point_term_to_add_eV": {"r²SCAN+rVV10": 0.0}}, {"quantity": "reverse barrier", "definition": "The energy of the saddle less that of the path's end.", "eV": {"r²SCAN+rVV10": 1.87, "rev-vdW-DF2": 1.73, "RPBE": 1.75}, "agreement": "The slab's 2 methods with dispersion span 0.14 eV, or 7% of r²SCAN+rVV10's value.", "zero_point_term_to_add_eV": {"r²SCAN+rVV10": 0.01}}, {"quantity": "adsorption energy", "definition": "The energy of the adsorbed complex less that of the reactants apart. It's negative where the gas binds, before it reacts. Only places near the reacting sites were searched.", "eV": {"r²SCAN+rVV10": -2.02, "rev-vdW-DF2": -1.74, "RPBE": -0.89}, "agreement": "The slab's 2 methods with dispersion agree on the sign, and span 0.28 eV, or 14% of r²SCAN+rVV10's value. RPBE, without dispersion, has the same sign as r²SCAN+rVV10.", "zero_point_term_to_add_eV": {"r²SCAN+rVV10": 0.05}}, {"quantity": "reaction energy", "definition": "The energy of the path's end less that of the reactants apart. It's negative where the step releases energy. The product is the minimum in which this path ends, and may not be the lowest.", "eV": {"r²SCAN+rVV10": -3.7, "rev-vdW-DF2": -3.26, "RPBE": -2.38}, "agreement": "The slab's 2 methods with dispersion agree on the sign, and span 0.44 eV, or 12% of r²SCAN+rVV10's value. RPBE, without dispersion, has the same sign as r²SCAN+rVV10.", "zero_point_term_to_add_eV": {"r²SCAN+rVV10": -0.01}}], "rate_constants": {"about": "log₁₀ of rates in s⁻¹ over one saddle at one site, by harmonic transition-state theory. Each takes its method's energies, and r²SCAN+rVV10's quantum vibrations of the atoms that the zero-point terms cover, with those under 50 cm⁻¹ raised to that. The spread is that of the methods with dispersion. It isn't the whole error, since tunnelling, other paths, anharmonic motion and the other atoms' entropy are left out. None is given where a barrier is too low for the theory, or from a molecule that the method binds by under 3kT. They haven't been checked against measurements, and aren't rates of growth or etching.", "tables": [{"of": "From the adsorbed complex over the saddle. The molecule can desorb instead, so this doesn't rank gases by how readily they react.", "rates": [{"celsius": 100, "log10_per_second": {"r²SCAN+rVV10": 10.6, "rev-vdW-DF2": 10.3, "RPBE": 9.8}, "spread_in_decades": 0.3}, {"celsius": 200, "log10_per_second": {"r²SCAN+rVV10": 11.0, "rev-vdW-DF2": 10.8, "RPBE": 10.4}, "spread_in_decades": 0.2}, {"celsius": 300, "log10_per_second": {"r²SCAN+rVV10": 11.3, "rev-vdW-DF2": 11.1, "RPBE": 10.8}, "spread_in_decades": 0.2}, {"celsius": 400, "log10_per_second": {"r²SCAN+rVV10": 11.5, "rev-vdW-DF2": 11.3, "RPBE": 11.1}, "spread_in_decades": 0.2}]}, {"of": "Backwards from the path's end over the saddle.", "rates": [{"celsius": 100, "log10_per_second": {"r²SCAN+rVV10": -13.1, "rev-vdW-DF2": -11.1, "RPBE": -11.4}, "spread_in_decades": 2.0}, {"celsius": 200, "log10_per_second": {"r²SCAN+rVV10": -7.7, "rev-vdW-DF2": -6.2, "RPBE": -6.3}, "spread_in_decades": 1.5}, {"celsius": 300, "log10_per_second": {"r²SCAN+rVV10": -4.2, "rev-vdW-DF2": -2.9, "RPBE": -3.1}, "spread_in_decades": 1.3}, {"celsius": 400, "log10_per_second": {"r²SCAN+rVV10": -1.7, "rev-vdW-DF2": -0.6, "RPBE": -0.8}, "spread_in_decades": 1.1}]}]}, "notes": ["A separate search over sites and conformers found no product of this equation alone that lies more than 0.05 eV below this path's.", "In the potential, 9 of the 22 paths that were found reached the product with no saddle."], "states": {"about": "All of these are r²SCAN+rVV10's, unless a key names another method. An atom's number is its place in the cell, and a bonded neighbour is any atom within about 1.3 times the sum of the covalent radii, which at a saddle can be a mere contact. Energies count from the surface before the step, with any arriving gas far away. An imaginary wavenumber is from DFT's curvature along a direction that the optimiser's model gave, so its size is a lower limit. Where a molecule has no bound empty level, its LUMO is a state of its box. A d band's centre is taken from 10 eV below the Fermi level to 5 eV above. The dipole is the whole cell's, and is positive where its positive end is on top.", "in_order": [{"state": "the surface before the step", "is": "a minimum", "bonded_neighbours_Å": {"W52": "10 W at 2.68 to 3.16", "W64": "10 W at 2.68 to 3.16"}, "bader_charges_e": {"W52": -0.06, "W64": -0.06}, "work_function_eV": 4.99, "d_band_centres_from_the_fermi_level_eV": {"W52": -0.2, "W64": -0.2}, "dipole_e_Å": 0.06}, {"state": "the arriving gas", "is": "a molecule of C₂H₆S", "lengths_Å": {"H73–S67": 1.34}, "bonded_neighbours_Å": {"S67": "H73 1.34, C66 1.82", "H73": "S67 1.34"}, "bader_charges_e": {"S67": 0.0, "H73": -0.06}, "homo_lumo_gap_eV": {"r²SCAN+rVV10": 5.41}}, {"state": "the adsorbed complex", "is": "a minimum off the path, the lowest that was found with the gas whole, which may lie at another site", "energy_eV": -2.02, "lengths_Å": {"H73–S67": 1.37, "S67–W54": 2.43, "S67–W53": 2.43}, "bonded_neighbours_Å": {"W53": "S67 2.43, 10 W at 2.70 to 3.19", "W54": "S67 2.43, 10 W at 2.70 to 3.19", "S67": "H73 1.37, C66 1.84, W54 2.43, W53 2.43", "H73": "S67 1.37"}, "bader_charges_e": {"W53": 0.14, "W54": 0.14, "S67": -0.27, "H73": -0.02, "sum over the atoms from the gas": -0.2}, "work_function_eV": 3.99, "dipole_e_Å": 0.68, "other_bonds_since_the_reactants": "W53–S67 and W54–S67 formed"}, {"state": "the path's start", "is": "a minimum", "energy_eV": -1.95, "lengths_Å": {"H73–S67": 1.36, "H73–W52": 3.09, "S67–W64": 2.43}, "other_bonds_since_the_reactants": "W63–S67 formed"}, {"state": "the saddle", "is": "a saddle", "energy_eV": -1.82, "lengths_Å": {"H73–S67": 1.43, "H73–W52": 2.31, "S67–W64": 2.39}, "imaginary_wavenumber_per_cm": 100, "bonded_neighbours_Å": {"W52": "10 W at 2.67 to 3.18, S67 2.77", "W64": "S67 2.39, 10 W at 2.68 to 3.18", "S67": "H73 1.43, C66 1.87, W64 2.39, W63 2.40, W52 2.77", "H73": "S67 1.43"}, "bader_charges_e": {"W52": 0.0, "W64": 0.16, "S67": -0.41, "H73": -0.06, "sum over the atoms from the gas": -0.34}, "work_function_eV": 3.97, "dipole_e_Å": 0.69, "other_bonds_since_the_reactants": "W63–S67 formed"}, {"state": "the path's end", "is": "a minimum", "energy_eV": -3.7, "lengths_Å": {"H73–S67": 3.49, "H73–W52": 2.0, "S67–W64": 2.43}, "bonded_neighbours_Å": {"W52": "H73 2.00, S67 2.42, 10 W at 2.74 to 3.22", "W64": "S67 2.43, 10 W at 2.69 to 3.18", "S67": "C66 1.85, W63 2.42, W52 2.42, W64 2.43", "H73": "W56 1.92, W52 2.00, W53 2.06"}, "bader_charges_e": {"W52": 0.29, "W64": 0.18, "S67": -0.73, "H73": -0.49, "sum over the atoms from the gas": -1.08}, "work_function_eV": 4.11, "dipole_e_Å": 0.61, "other_bonds_since_the_reactants": "W52–S67, W53–H73, W56–H73 and W63–S67 formed"}]}, "structures": {"about": "Positions in Å of the reacting groups and the atoms that hold them, with the vacuum along +z. The slab is periodic in its plane, so two bonded atoms may be printed a cell apart. The minima and saddles are r²SCAN+rVV10's.", "the path's start": "W52 4.60 2.60 12.61; W53 6.39 5.16 12.65; W56 7.31 2.58 12.65; W63 2.77 -0.02 12.70; W64 1.79 2.61 12.71; C65 0.15 0.33 15.92; C66 1.48 0.96 16.22; S67 2.46 1.34 14.68; H68 -0.35 0.04 16.85; H69 -0.52 1.01 15.39; H70 0.27 -0.58 15.32; H71 1.38 1.92 16.74; H72 2.13 0.30 16.78; H73 3.56 1.72 15.38", "the saddle": "W52 4.59 2.58 12.65; W53 6.39 5.17 12.65; W56 7.31 2.57 12.65; W63 2.77 -0.02 12.68; W64 1.78 2.64 12.68; C65 0.87 0.88 16.35; C66 2.25 1.48 16.29; S67 2.83 1.53 14.52; H68 0.56 0.80 17.40; H69 0.14 1.50 15.83; H70 0.85 -0.12 15.92; H71 2.30 2.51 16.63; H72 3.00 0.88 16.81; H73 4.13 2.04 14.84", "the path's end": "W52 4.58 2.61 12.71; W53 6.38 5.18 12.65; W56 7.32 2.57 12.65; W63 2.74 -0.04 12.67; W64 1.78 2.62 12.70; C65 1.50 1.16 16.55; C66 2.86 1.71 16.22; S67 3.18 1.60 14.40; H68 1.34 1.20 17.63; H69 0.71 1.74 16.06; H70 1.41 0.12 16.23; H71 2.96 2.78 16.44; H72 3.68 1.16 16.68; H73 6.05 3.47 13.76"}, "run_times": ["search for the step's paths with the learned potential PET-MAD and D3(BJ) (73 atoms): 851 s on 16 vCPUs (Intel Xeon).", "first guesses at the step's saddles with the learned potential PET-MAD and D3(BJ) (73 atoms): 221 s on 16 vCPUs (AMD EPYC).", "searches for saddles and their ends with a learned potential, and not DFT, 3 runs (73 atoms): 17 to 143 s each on one shared H100.", "turning groups about their bonds, with no energies: 2 s on 4 vCPUs (AMD EPYC).", "relaxations with a learned potential, and not DFT, 2 runs (73 atoms): 24 to 43 s each on one shared H100.", "checks of the proposed structures with the learned potential PET-MAD and D3(BJ), 2 runs (73 atoms): 17 to 74 s each on 8 vCPUs (AMD EPYC, Intel Xeon).", "r²SCAN+rVV10 relaxation in our DFT code, with the learned potential PET-MAD choosing the steps, 9 runs (64 to 73 atoms): 88 to 372 s each on 16 vCPUs (AMD EPYC, Intel Xeon).", "r²SCAN+rVV10 single point in our DFT code, with a search for lower electronic states, 12 runs (64 to 73 atoms): 454 to 1,603 s each on 16 vCPUs (AMD EPYC, Intel Xeon).", "r²SCAN+rVV10 relaxation of a molecule in our DFT code, with the learned potential PET-MAD choosing the steps (9 atoms): 20 s on 8 vCPUs (AMD EPYC).", "r²SCAN+rVV10 single point of a molecule in our DFT code, with a search for lower electronic states (9 atoms): 21 s on 8 vCPUs (AMD EPYC).", "r²SCAN+rVV10 search for saddles and their ends in our DFT code, with the learned potential PET-MAD choosing the steps (73 atoms): 7,337 s on 16 vCPUs (AMD EPYC).", "search for the lowest product with the learned potential PET-MAD and D3(BJ) (73 atoms): 241 s on 16 vCPUs (AMD EPYC).", "rev-vdW-DF2 single point of a molecule in our DFT code, with a search for lower electronic states (9 atoms): 31 s on 8 vCPUs (AMD EPYC).", "RPBE single point of a molecule in our DFT code, with a search for lower electronic states (9 atoms): 16 s on 8 vCPUs (AMD EPYC).", "rev-vdW-DF2 single point in our DFT code, with a search for lower electronic states (64 atoms): 357 s on 16 vCPUs (AMD EPYC).", "RPBE single point in our DFT code, with a search for lower electronic states (64 atoms): 319 s on 16 vCPUs (AMD EPYC).", "rev-vdW-DF2 single points on 3 structures in our DFT code, with a search for lower electronic states (73 atoms): 1,375 s on 16 vCPUs (AMD EPYC).", "RPBE single points on 3 structures in our DFT code, with a search for lower electronic states (73 atoms): 1,113 s on 16 vCPUs (AMD EPYC).", "r²SCAN+rVV10 force constants by finite differences in our DFT code, 4 runs (64 to 73 atoms): 319 to 2,904 s each on 16 vCPUs (AMD EPYC).", "r²SCAN+rVV10 force constants by finite differences in our DFT code (9 atoms): 273 s on 8 vCPUs (AMD EPYC)."]}